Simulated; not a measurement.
{"formula": "KAgPuS3", "space_group": "Cmcm", "property": "electric field gradients and quadrupole couplings", "method": {"name": "r²SCAN+rVV10", "program": "dft", "known_error": "In our tests on 74 crystals, none a known magnet or with a U, 83 quadrupole couplings lay typically 10% from the measured ones, but small ones can be far off, and in four salts with nearly degenerate d orbitals Fe's Mössbauer splittings were mostly 1.6 to 3 times too large."}, "notes": ["The gradients are for atoms at rest. Vzz is the tensor's principal value of largest size. A coupling is the size of eQVzz/h, for the isotope's tabulated quadrupole moment Q (Stone, IAEA, INDC(NDS)-0833, 2021). A site's number counts its element's sites in the structure's order.", "Spin–orbit coupling is left out, which can move the gradients at and beside Pu. In our tests it moved some heavy elements' by next to nothing, and Bi's in Bi₂Se₃ by over half.", "The gradients are those of the magnetic state, whose order, uneven filling of the orbitals or slight distortion can give a site a gradient or an asymmetry that the structure's symmetry forbids. Where it makes a site's atoms differ, the largest is given. An NQR line leaves out the hyperfine field of that order, which would split it.", "The remaining notes are on the crystal's structure and ground state.", "A partly filled 5f shell has several states in r²SCAN, and a calculation can end in one that is up to 0.1 eV per atom above the lowest, with another gap and another ranking of the magnetic orders.", "r²SCAN puts the filled 5f levels of plutonium too high and the empty ones too low, so the real gap may be much wider than r²SCAN's.", "r²SCAN+rVV10 can choose the wrong magnetic order, or give one to a crystal that really has none."], "caution": "The crystal's structure or ground state is in some doubt; see the notes after the results.", "values": {"sites": {"K": {"Vzz_1e21_V_per_m2": 0.48, "asymmetry": 0.0, "Vzz_axis": "along a", "isotope": "39K", "quadrupole_coupling_size_MHz": 0.699, "highest_NQR_line_MHz": 0.349}, "Ag": {"Vzz_1e21_V_per_m2": -4.88, "asymmetry": 0.02}, "Pu": {"Vzz_1e21_V_per_m2": null}, "S1": {"Vzz_1e21_V_per_m2": 4.1, "asymmetry": 0.66, "isotope": "33S", "quadrupole_coupling_size_MHz": 6.88, "highest_NQR_line_MHz": 3.68}, "S2": {"Vzz_1e21_V_per_m2": 4.21, "asymmetry": 0.04, "isotope": "33S", "quadrupole_coupling_size_MHz": 7.06, "highest_NQR_line_MHz": 3.53}}}, "structure": {"cell": {"a": 4.093, "b": 13.676, "c": 10.436}, "sites": [["K", "4c", 0, 0.2601, 0.25], ["Ag", "4c", 0, 0.5482, 0.25], ["Pu", "4a", 0, 0, 0], ["S", "4c", 0, 0.9373, 0.25], ["S", "8f", 0, 0.3723, 0.539]], "relaxed_in": "r²SCAN+rVV10", "starting_structure": "a guess, made by putting other elements into another crystal's structure, and relaxing or resizing it with learned potentials"}, "ground_state": {"method": "r²SCAN+rVV10", "program": "dft", "energy_above_hull_meV_per_atom": 0, "magnetic_order": "antiferromagnetic", "kind_of_order_is_decided_in_this_method": false}, "notes_on_the_results": {"notes": ["In 10²¹ V/m², Vzz comes out as −28.3 (asymmetry 0.69) at Pu. That isn't given as a value, since the f shell may be partly filled, and this calculation can't be relied on for which of its orbitals are filled.", "The remaining notes are on the crystal's structure and ground state.", "The ground state's moments on plutonium are the spins alone, without the orbital moments that spin–orbit coupling brings. The real moments on plutonium, and their order, may be quite different, or they may vanish.", "The magnetic order is undecided, since the lowest states are too close to rank with confidence."]}, "run_times": {"this_property": ["r²SCAN+rVV10 single point with electric field gradients (24 atoms, 72 k-points, spin-polarised): 84 s on 16 vCPUs (Intel Xeon)."]}}